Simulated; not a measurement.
{"formula": "Pt", "space_group": "Fm-3m", "property": "dilute substitutional solute", "of": {"solute": "Mn"}, "method": {"name": "r²SCAN supercell, relaxed in a fixed cell and corrected for its strain", "program": "dft", "known_error": "In pure non-magnetic metals, plain r²SCAN missed 22 measured heats of solution by 0.13 eV on average and up to 0.5, 32 changes of volume by 0.6 Å³ and up to 3.8, with transition metals' the worst, and 18 bindings with a vacancy by 0.07 eV and up to 0.2, and all three heats at saturation were 0.3 to 0.7 eV too high."}, "notes": ["One atom of Mn took the place of one of Pt in a supercell of 48 atoms that repeats every 9.7 Å, and the atoms were relaxed in the fixed cell.", "No site between the atoms was calculated. Each relaxation kept its starting symmetry, so a lower form with less would have been missed. Zero-point motion and the entropy of vibrations are left out.", "The values leave out spin–orbit coupling."], "caution": "The crystal's structure or ground state is in some doubt; see the notes after the results.", "values": {"replaces": "Pt", "heat_of_solution_from_its_element_eV": -2.09, "heat_of_solution_at_saturation_eV": 0.08, "change_of_volume_Å3_per_solute_atom": -1.0, "solute_moment_μB": 4.1}, "structure": {"cell": {"a": 3.94}, "sites": [["Pt", "4a", 0, 0, 0]], "relaxed_in": "r²SCAN", "starting_structure": "a measured one from the Crystallography Open Database"}, "ground_state": {"method": "r²SCAN", "program": "dft", "energy_above_hull_meV_per_atom": 0, "magnetic_order": "none"}, "notes_on_the_results": {"notes": ["Its heat of solution is −2.09 eV, counted from antiferromagnetic δ-Mn (space group Im-3m, lower in r²SCAN than its usual form), so dissolving it gives off heat. At saturation the heat is 0.08 eV, with a chemical potential, counted from the element at 0 K, of −2.17 eV for Mn, in equilibrium with solid MnPt₈ (structure by analogy). That heat depends on how stable solid MnPt₈ really is, for which only a predicted structure was used. The higher that is, the less dissolves.", "Relaxing moves the nearest atoms: 12 Pt by 0.03 Å inwards on average. By the cell's stress and the host's bulk modulus, each atom of Mn would shrink the crystal by 1.0 Å³, or 7% of a mean atom's volume. The Mn has a moment of 4.08 μB. A real solute's may fluctuate or be screened, which this calculation can't show, and its size and heat depend on it. The cell has a net moment of 9.01 μB, along the solute's. The host's largest moments, up to 0.14 μB, are on 12 Pt at 2.8 Å and 4 Pt at 3.9 Å from the solute's site.", "The remaining notes are on the crystal's structure and ground state.", "Learned potentials relaxed some other structures of this formula and put them higher, and DFT didn't calculate them, so one may still be lower."]}, "run_times": {"this_property": ["Choice of a supercell: 4 s on 16 vCPUs (AMD EPYC).", "r²SCAN single point, 3 runs (1 atom, 10,080 k-points): 39 to 46 s each on 4 vCPUs (AMD EPYC), summing to 2.1 min.", "r²SCAN single point, 2 runs (48 atoms, spin-polarised): 70 s (3×3×3 k-mesh) and 6.9 min (210 k-points) on 16 vCPUs (AMD EPYC).", "r²SCAN relaxation in a fixed cell, 3 runs (48 atoms, 3×3×3 k-mesh, 4 steps): from 50 s to 1.9 min (spin-polarised) on 16 vCPUs (AMD EPYC), summing to 4.1 min.", "Together these used 3.4 vCPU-hours.", "Its runs, timed or not, include those on the perfect crystal, but not any shared ones behind its elements' energies and its competing phases."]}}